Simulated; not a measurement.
{"material": "amorphous Ti₆₁Zr₃₉ oxide", "nominal_atomic_percent": {"O": 66.67, "Ti": 20.33, "Zr": 13.0}, "how_its_cells_were_made": "The learned potential PET-MAD-S 1.6 cooled 6 melts of about 100 atoms (starting temperature 3300 to 3900 K) at 73 to 85 K/ps, with its pressure corrected to DFT's, to 45% of their starting temperature, and then to 300 K in a few ps. VASP, in r²SCAN+rVV10 without spin, then relaxed each glass's atoms and volume at 0 K. Springs kept the hot anions from pairing. So fast a quench leaves more disorder than a real glass has, and the composition may really crystallise or unmix.", "cell": "Number 2 of 6. One cell's values scatter about the glass's.", "atoms_in_the_cell": {"O": 66, "Ti": 20, "Zr": 13}, "structure": {"method": "A learned potential's quench, last relaxed in r²SCAN+rVV10 by our DFT code.", "cubic_cell_side_angstrom": 10.579, "positions_angstrom": {"O": [[3.16, 6.84, 2.81], [6.75, 1.54, 9.71], [3.57, 1.18, 3.07], [1.23, 9.77, 9.23], [2.67, 1.51, 9.93], [7.64, 1.24, 1.85], [10.06, 7.75, 10.54], [3.63, 4.29, 3.51], [7.69, 6.61, 0.49], [4.28, 8.76, 6.91], [9.37, 6.0, 8.71], [6.71, 5.91, 8.24], [2.65, 5.0, 10.06], [1.0, 7.82, 5.86], [8.5, 3.47, 8.54], [5.27, 4.34, 5.81], [0.89, 5.53, 1.69], [1.3, 7.19, 8.2], [5.85, 7.53, 2.06], [2.31, 7.67, 0.25], [1.03, 2.3, 4.42], [1.74, 10.0, 4.57], [5.86, 2.11, 4.43], [10.24, 1.85, 1.37], [4.45, 3.39, 8.23], [9.71, 2.18, 6.16], [6.79, 3.76, 2.38], [2.12, 10.01, 6.99], [6.78, 4.11, 10.57], [10.16, 10.02, 6.24], [7.56, 0.23, 7.35], [9.81, 5.75, 5.81], [4.24, 10.05, 9.9], [1.82, 10.42, 1.14], [8.01, 4.36, 4.93], [8.39, 6.3, 2.99], [5.98, 5.7, 3.62], [4.59, 0.77, 7.84], [8.24, 9.16, 2.22], [9.77, 1.14, 8.71], [4.46, 9.0, 4.02], [4.39, 7.03, 8.9], [9.19, 8.09, 4.8], [6.87, 10.1, 4.72], [0.36, 8.19, 2.45], [4.26, 0.43, 5.42], [5.45, 10.31, 1.99], [7.07, 9.16, 10.23], [4.82, 5.42, 1.06], [9.32, 8.46, 7.87], [0.72, 3.2, 9.99], [4.15, 6.65, 5.33], [6.72, 8.51, 7.83], [6.97, 7.3, 5.67], [0.63, 4.38, 7.71], [6.79, 2.63, 7.1], [9.91, 3.9, 3.07], [1.85, 1.74, 7.64], [2.88, 5.31, 7.21], [4.82, 2.29, 0.95], [9.5, 4.65, 0.46], [9.95, 10.17, 0.51], [1.48, 4.99, 5.08], [9.96, 10.57, 3.68], [3.17, 2.92, 5.56], [2.03, 3.21, 1.91]], "Ti": [[0.17, 9.0, 4.16], [0.54, 8.85, 7.62], [0.96, 6.08, 6.54], [3.44, 4.85, 5.46], [9.91, 4.4, 9.14], [3.38, 9.41, 5.51], [5.48, 0.25, 3.91], [6.39, 3.96, 4.2], [2.69, 2.64, 3.6], [0.16, 3.64, 1.48], [6.47, 5.55, 1.59], [4.68, 7.19, 3.55], [0.89, 8.83, 0.69], [9.16, 0.29, 2.03], [8.55, 1.81, 7.58], [2.74, 6.72, 9.36], [2.99, 0.19, 8.58], [6.58, 2.45, 0.86], [6.7, 9.0, 1.44], [8.28, 6.37, 4.77]], "Zr": [[8.04, 7.4, 9.19], [6.14, 10.4, 8.87], [6.39, 3.96, 8.63], [10.17, 3.84, 4.98], [0.52, 1.08, 10.21], [2.9, 5.17, 1.68], [3.71, 0.61, 1.05], [8.03, 9.15, 6.19], [0.91, 0.93, 5.94], [2.37, 3.54, 8.57], [4.93, 2.22, 6.38], [5.33, 7.06, 7.09], [9.68, 6.52, 1.46]]}}, "density": {"method": "The volume that VASP's r²SCAN+rVV10 gave after the learned potential's quench.", "known_error": "It was 4% from the measured density (root mean square) in 45 oxide glasses and dense films.", "g_per_cm3": 4.49}, "thermal_conductivity": {"method": "Calculated by the harmonic theory of Allen and Feldman, in r²SCAN+rVV10 without spin, by our plane-wave PAW DFT code. That relaxed the cell's atoms again at its volume, to 0.003 eV/Å, and found its force constants by perturbation theory, at 500 eV and Γ. They were interpolated to 4×4×4 wavevectors, with the long-ranged forces of the Born charges. A mode's diffusivity sums its couplings to the others by the heat flux, and we gave that sum's delta function a Gaussian's standard deviation of 1.2 meV, which is four spacings of the lower half of the modes. The modes have Bose–Einstein statistics, and the structure is frozen at every temperature. Anharmonicity, the long free paths of sound waves, any electrons' heat and a film's interfaces are left out.", "known_error": "It usually reads low, and it failed its check on films. For about 55 bulk oxide glasses at room temperature, it gave a median 0.8 of the measured value, and 0.65 to 1.1 for eight in ten. About a quarter of those were measured as diffusivities, which we multiplied by our own heat capacities. For 19 oxide and nitride films the median was 0.8 too, but that range was 0.5 to 1.6, and it predicted the changes between one laboratory's films no better than assuming none. In–Zn and In–Ga–Zn oxides read 0.45 to 0.75, and no oxide of Hf or Zr could be checked. Other temperatures are nearly unchecked, and the cold values can be much lower still, as Si₃N₄'s was at 100 K.", "at_300_k_w_per_m_k": 1.1, "along_x_y_and_z_at_300_k_w_per_m_k": [1.08, 1.2, 1.03], "by_temperature_w_per_m_k": {"100 K": 0.504, "150 K": 0.731, "200 K": 0.897, "250 K": 1.02, "300 K": 1.1, "400 K": 1.21, "500 K": 1.28, "600 K": 1.31}}, "dielectric_response": {"method": "Perturbation theory in r²SCAN+rVV10 by our DFT code, on a shifted 2×2×2 mesh, with the ions' part from the harmonic modes at Γ. One soft mode can dominate that part in a cell.", "known_error": "These weren't themselves checked against measurements. In 356 oxide cells both constants were a median 2% above those of a method in VASP, whose static constant erred by about 25% against measured oxides. That one was 1.6 to 1.8 times too high for five of nine films with much La or Zr, and only 0.4 to 0.6 of the four highest measured constants, those of Nb₂O₅, SrTa₂O₆, LaLuO₃ and a bismuth borate.", "electronic_dielectric_constant": 5.1, "static_dielectric_constant": 24.2, "mean_born_charges_e": {"O": -2.62, "Ti": 5.07, "Zr": 5.5}}, "run_times": ["r²SCAN+rVV10 relaxation, perturbation theory with a field and Allen–Feldman sums in our DFT code (99 atoms): 505 s on 16 vCPUs (AMD EPYC)."]}